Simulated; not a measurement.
{"reaction": "Ge(NEtMe)4 → Ge(NHMe)(NEtMe)3 + C2H4", "what": "Loss of an alkene from NEtMe in tetrakis(ethylmethylamino)germane, in the gas", "ligands": {"NEtMe": "ethylmethylamido", "NHMe": "methylamido"}, "about": "Each species is calculated as one uncharged molecule in vacuum, in its lowest form found, whatever its form in a real solid, liquid or vapour. Molecules are chosen to fill series, and some have never been made.", "series": ["Loss of an alkene from NEtMe in M(NEtMe)4, in the gas", "Loss of an alkene from X in GeX4, in the gas", "Loss of an alkene from NEtMe in Ge(NEtMe)Z3, in the gas"], "method": {"program": "The DFT code, in Gaussian basis sets, with all electrons and scalar relativity (X2C).", "structures": "Shapes, conformers and spins were searched with the learned potential OrbMol-v2. The lowest few of each spin were then relaxed in PBE0-D3(BJ), which also gave the harmonic vibrations. That used x2c-TZVPPall on C and H, and the energies' basis on other atoms.", "energies": "Single points on those structures, each with a search for lower electronic states, in x2c-TZVPPall (quadruple zeta from K on) with added diffuse functions, and with no counterpoise correction. Open shells are unrestricted, and so is a singlet where that lowers it. Each species has the spin that is lowest in ωB97M-V, which is the main method. ωB97M(2) is a double hybrid.", "thermal_terms": "An ideal gas at 1 bar, of rigid rotors with PBE0-D3(BJ)'s unscaled harmonic vibrations. The entropy of modes under about 100 cm⁻¹ is damped by Grimme's formula. Only one conformer counts, so entropies and free energies of floppy molecules are rough. All the methods share these terms, and the spin–orbit shift.", "charges_and_bond_orders": "Intrinsic charges and spin populations come from the DFT code's own form of intrinsic atomic orbitals, and bond orders are Wiberg–Mayer indices in similar orbitals.", "spin_orbit_coupling": "Only degenerate radicals' first-order lowering is counted, from their PBE0 orbitals, or for a free atom from the DFT code's built-in PBE atom."}, "check_against_measurements": "This kind of step is unchecked, as the check had no such case. On 16 measured enthalpies of reductive elimination (of H2, CH4, SiH4 or a halogen, mostly from groups 13 and 14), ωB97M-V is off by a mean of 11 kJ/mol (3.7%), and passes the marks that were set beforehand.", "check_of_the_search": "Of 139 random reactions that were searched again, with 2.5 times the effort and other random starts, 0 of 263 species and 2 of 32 saddles came out over 4 kJ/mol lower. The largest fall in a barrier was 41 kJ/mol (13%). The reaction enthalpies moved by a mean of 0.1 kJ/mol (0.04%). That leaves out 1 whose repeat hadn't ended.", "products_less_reactants": {"enthalpy_at_298_K_kJ_per_mol": {"ωB97M-V": 84.6, "PBE0-D3(BJ)": 96.2, "r²SCAN-D4": 87.2, "ωB97M(2)": 85.3}, "agreement": "The 4 values agree on its sign. They span 12 kJ/mol, or 14% of ωB97M-V's.", "its_parts_kJ_per_mol": {"ωB97M-V electronic energy": 94.9, "spin–orbit shift": 0.0, "PBE0-D3(BJ) zero-point energy": -14.1, "heating to 298 K": 3.7}, "PBE0-D3(BJ)_entropy_at_298_K_J_per_mol_K": 187, "ωB97M-V_Gibbs_energy_at_1_bar_kJ_per_mol": {"298 K": 29, "500 K": -10, "700 K": -48}, "D3(BJ)_dispersion's_part_of_PBE0's_value_kJ_per_mol": 20.0}, "barrier": {"path": "One step, in the reactant's spin, in which a hydrogen moves from the alkyl group's second carbon to the ligand's donor atom, whose bond to that group breaks. No other mechanism was searched, and one may be faster.", "search": "It's the lowest found in 48 tries with the learned potential OrbMol-v2, refined in PBE0-D3(BJ). Only the potential's own saddle, which lies close by, was followed downhill to both sides.", "check_against_measurements": "This kind of step is unchecked, as the check had no such case. A check on 9 measured activation energies (of β-hydride elimination from alkyls of B, Al and Ga, and of the decay of SiH4, Si2H6 and GeH4) missed its marks, as only 5 gave a saddle in PBE0. With ωB97M-V added for such saddles, 9 of the same cases give one, and ωB97M-V is off by a mean of 10 kJ/mol (6.3%), and most on Si2H6, whose saddle lies under its products. Its changes between like molecules are 83% off, and too few are clear for a verdict.", "from_the_separate_reactants_to_the_saddle_without_tunnelling": {"enthalpy_at_298_K_kJ_per_mol": {"ωB97M-V": 274.5, "PBE0-D3(BJ)": 269.1, "r²SCAN-D4": 263.8, "ωB97M(2)": 275.1}, "agreement": "The 4 values agree on its sign. They span 11 kJ/mol, or 4% of ωB97M-V's.", "its_parts_kJ_per_mol": {"ωB97M-V electronic energy": 289.3, "spin–orbit shift": 0.0, "PBE0-D3(BJ) zero-point energy": -14.6, "heating to 298 K": -0.2}, "PBE0-D3(BJ)_entropy_at_298_K_J_per_mol_K": 11, "ωB97M-V_Gibbs_energy_at_1_bar_kJ_per_mol": {"298 K": 271, "500 K": 269, "700 K": 267}, "D3(BJ)_dispersion's_part_of_PBE0's_value_kJ_per_mol": -1.0}, "saddle_in_PBE0-D3(BJ)": {"imaginary_wavenumber_cm⁻¹": 808, "breaking": [{"bond": "C–H", "length_Å": 1.745, "order": 0.27}, {"bond": "N–C", "length_Å": 1.562, "order": 0.84}], "forming": [{"bond": "N–H", "length_Å": 1.127, "order": 0.58}], "moving_hydrogen's_intrinsic_charge_e": 0.28, "centre's_intrinsic_charge_e": 1.29, "atoms_Å": "Ge 0.000 0.000 0.000; C -3.091 1.840 -0.231; C -2.536 0.678 -1.043; N -1.772 -0.291 -0.287; C -2.544 -1.157 0.569; H -3.667 2.515 -0.868; H -2.281 2.411 0.228; H -3.752 1.494 0.565; H -3.361 0.149 -1.539; H -1.902 1.067 -1.843; H -1.896 -1.862 1.094; H -3.257 -1.743 -0.025; H -3.119 -0.623 1.337; C -0.279 -0.061 3.698; C -0.600 0.950 2.608; N 0.323 0.971 1.491; C 1.667 1.391 1.812; H 0.670 0.164 4.186; H -0.200 -1.073 3.293; H -1.056 -0.049 4.465; H -0.628 1.959 3.044; H -1.602 0.766 2.216; H 2.201 0.689 2.463; H 2.249 1.510 0.897; H 1.639 2.364 2.319; C 2.112 -2.587 1.862; C 2.201 -1.912 0.538; N 0.694 -1.775 0.154; C 0.255 -2.778 -0.821; H 2.443 -1.974 2.699; H 2.566 -3.575 1.902; H 0.549 -2.209 1.184; H 2.668 -2.483 -0.267; H 2.620 -0.903 0.526; H 0.487 -3.765 -0.410; H 0.772 -2.656 -1.772; H -0.817 -2.698 -0.992; C 0.300 -0.074 -3.593; C 1.344 0.170 -2.514; N 0.862 0.859 -1.339; C 0.707 2.288 -1.478; H -0.508 -0.704 -3.214; H -0.140 0.864 -3.939; H 0.743 -0.571 -4.459; H 2.172 0.757 -2.930; H 1.785 -0.782 -2.207; H 0.392 2.721 -0.527; H 1.663 2.748 -1.754; H -0.031 2.577 -2.237"}}, "rates": {"method": "Transition-state theory for this one path, with no tunnelling or recrossing. It's capped where the step or its reverse would outrun the collisions of hard spheres 5 Å across. It's the forward rate alone, in the high-pressure limit, so a small molecule at a reactor's pressure can be far slower, and a surface far faster. The rates aren't checked against measurements, and an error of 10 kJ/mol changes one 8-fold at 300 °C. The methods share their entropies, whose error can be tenfold too, and isn't in the spread.", "200 °C": {"log10_of_the_rate_per_s": {"ωB97M-V": -16.8, "PBE0-D3(BJ)": -16.2, "r²SCAN-D4": -15.6, "ωB97M(2)": -16.8}, "spread_across_methods_in_powers_of_ten": 1.2, "in_ωB97M-V": {"set_by": "the saddle", "ΔH_kJ_per_mol": 275, "log10_of_the_prefactor_of_exp(−ΔH/RT)_per_s": 13.6}}, "300 °C": {"log10_of_the_rate_per_s": {"ωB97M-V": -11.4, "PBE0-D3(BJ)": -10.9, "r²SCAN-D4": -10.4, "ωB97M(2)": -11.5}, "spread_across_methods_in_powers_of_ten": 1.0, "in_ωB97M-V": {"set_by": "the saddle", "ΔH_kJ_per_mol": 275, "log10_of_the_prefactor_of_exp(−ΔH/RT)_per_s": 13.6}}, "400 °C": {"log10_of_the_rate_per_s": {"ωB97M-V": -7.6, "PBE0-D3(BJ)": -7.2, "r²SCAN-D4": -6.8, "ωB97M(2)": -7.7}, "spread_across_methods_in_powers_of_ten": 0.9, "in_ωB97M-V": {"set_by": "the saddle", "ΔH_kJ_per_mol": 275, "log10_of_the_prefactor_of_exp(−ΔH/RT)_per_s": 13.7}}}, "species": [{"species": "Ge(NEtMe)4", "name": "tetrakis(ethylmethylamino)germane", "formula": "C12H32GeN4", "spin": "singlet", "starts_relaxed": {"by the learned potential": 84, "by DFT, until clearly higher": 2}, "in_PBE0-D3(BJ)": {"bonds_to_the_centre": [{"ligand": "NEtMe", "count": 4, "distances_Å": {"Ge–N": 1.824}, "bond_order": 0.83, "relaxed_force_constant_N_per_m": 338, "ligand's_intrinsic_charge_e": -0.32}], "angles_degrees": {"N–Ge–N": [104, 112]}, "centre's_charge_e": {"intrinsic": 1.29, "Bader": 2.22}, "dipole_moment_D": 0.0, "highest_filled_level_eV": -5.84, "orbital_gap_eV": 5.61, "zero_point_energy_kJ_per_mol": 1164.8, "entropy_at_298_K_J_per_mol_K": 669, "strongest_harmonic_infrared_bands_[cm⁻¹,km/mol]": [[1029, 331], [1243, 206], [2974, 366], [2998, 314], [3117, 203]], "atoms_Å": "Ge 0.000 0.000 0.000; C -3.091 1.873 -0.054; C -2.563 0.760 -0.950; N -1.785 -0.254 -0.277; C -2.540 -1.177 0.531; H -3.682 2.588 -0.632; H -2.264 2.413 0.413; H -3.730 1.481 0.739; H -3.405 0.270 -1.457; H -1.947 1.197 -1.740; H -1.871 -1.919 0.971; H -3.276 -1.712 -0.083; H -3.090 -0.700 1.356; C -0.186 -0.204 3.604; C -0.532 0.916 2.632; N 0.331 1.017 1.478; C 1.642 1.557 1.731; H 0.828 -0.098 3.994; H -0.258 -1.175 3.110; H -0.870 -0.203 4.456; H -0.513 1.878 3.162; H -1.559 0.784 2.284; H 2.240 0.961 2.435; H 2.204 1.620 0.798; H 1.566 2.570 2.146; C 3.173 -1.731 0.065; C 1.901 -1.913 0.882; N 0.670 -1.689 0.160; C 0.298 -2.729 -0.765; H 3.200 -2.406 -0.792; H 4.058 -1.934 0.674; H 3.245 -0.707 -0.309; H 1.926 -1.236 1.739; H 1.877 -2.929 1.299; H 0.176 -3.685 -0.239; H 1.030 -2.891 -1.569; H -0.655 -2.484 -1.235; C 0.104 0.059 -3.612; C 1.194 0.236 -2.562; N 0.785 0.927 -1.361; C 0.601 2.349 -1.498; H -0.721 -0.533 -3.211; H -0.298 1.020 -3.939; H 0.495 -0.453 -4.494; H 2.040 0.781 -3.002; H 1.581 -0.746 -2.279; H 0.324 2.782 -0.536; H 1.534 2.826 -1.825; H -0.178 2.629 -2.222"}}, {"species": "Ge(NHMe)(NEtMe)3", "name": "tris(ethylmethylamino)(methylamino)germane", "formula": "C10H28GeN4", "spin": "singlet", "starts_relaxed": {"by the learned potential": 52, "by DFT, until clearly higher": 2}, "in_PBE0-D3(BJ)": {"bonds_to_the_centre": [{"ligand": "NHMe", "count": 1, "distances_Å": {"Ge–N": 1.827}, "bond_order": 0.83, "relaxed_force_constant_N_per_m": 317, "ligand's_intrinsic_charge_e": -0.33}, {"ligand": "NEtMe", "count": 3, "distances_Å": {"Ge–N": 1.825}, "bond_order": 0.82, "relaxed_force_constant_N_per_m": 334, "ligand's_intrinsic_charge_e": -0.33}], "angles_degrees": {"N–Ge–N": [104, 112, 113]}, "centre's_charge_e": {"intrinsic": 1.31, "Bader": 2.21}, "dipole_moment_D": 0.46, "highest_filled_level_eV": -5.89, "orbital_gap_eV": 5.67, "zero_point_energy_kJ_per_mol": 1016.6, "entropy_at_298_K_J_per_mol_K": 637, "strongest_harmonic_infrared_bands_[cm⁻¹,km/mol]": [[1028, 230], [1241, 168], [2975, 268], [2999, 236], [3117, 149]], "atoms_Å": "Ge 0.000 0.000 0.000; C 1.839 0.564 2.090; N 1.628 -0.104 0.822; H 1.026 0.311 2.773; H 1.883 1.660 2.026; H 2.765 0.218 2.556; H 2.407 0.002 0.190; C -0.748 -2.461 2.485; C -1.618 -1.851 1.393; N -1.368 -0.453 1.119; C -1.829 0.459 2.135; H -0.890 -1.955 3.441; H -0.993 -3.516 2.630; H 0.308 -2.387 2.217; H -1.476 -2.413 0.466; H -2.677 -1.967 1.659; H -1.594 1.485 1.849; H -2.918 0.383 2.251; H -1.384 0.284 3.124; C -2.090 -1.680 -2.379; C -0.736 -1.001 -2.538; N 0.162 -1.141 -1.413; C 0.751 -2.448 -1.258; H -2.701 -1.539 -3.274; H -1.985 -2.754 -2.216; H -2.630 -1.260 -1.527; H -0.890 0.065 -2.724; H -0.232 -1.395 -3.431; H 0.016 -3.253 -1.110; H 1.341 -2.708 -2.147; H 1.422 -2.453 -0.398; C 0.985 2.440 -2.479; C 0.669 2.562 -0.994; N -0.390 1.703 -0.519; C -1.721 2.083 -0.919; H 1.308 1.425 -2.719; H 1.782 3.131 -2.765; H 0.113 2.671 -3.095; H 1.573 2.344 -0.418; H 0.403 3.602 -0.762; H -2.449 1.388 -0.497; H -1.871 2.094 -2.007; H -1.963 3.088 -0.547"}}, {"species": "C2H4", "name": "ethylene", "formula": "C2H4", "smiles": "C=C", "spin": "singlet"}], "run_times": ["search over shapes, conformers and spins, with the learned potential OrbMol-v2, 3 runs (6 to 49 atoms): 14 to 1,790 s each on 4 vCPUs (AMD EPYC).", "PBE0-D3(BJ) relaxations and vibrations, in the DFT code (49 atoms): 670 s on 32 vCPUs (AMD EPYC).", "single points in four functionals, with PBE0's charges and bond orders, in the DFT code, 2 runs (49 atoms): 218 to 243 s each on 32 vCPUs (AMD EPYC).", "PBE0-D3(BJ) relaxations and vibrations, in the DFT code (43 atoms): 657 s on 16 vCPUs (AMD EPYC).", "single points in four functionals, with PBE0's charges and bond orders, in the DFT code (43 atoms): 383 s on 16 vCPUs (AMD EPYC).", "PBE0-D3(BJ) relaxations and vibrations, in the DFT code (6 atoms): 10 s on 4 vCPUs (AMD EPYC).", "single points in four functionals, with PBE0's charges and bond orders, in the DFT code (6 atoms): 17 s on 4 vCPUs (AMD EPYC).", "search for the saddle point, with the learned potential OrbMol-v2 (49 atoms): 2,142 s on 4 vCPUs (AMD EPYC).", "PBE0-D3(BJ) saddle search and vibrations, in the DFT code (49 atoms): 319 s on 32 vCPUs (AMD EPYC)."]}